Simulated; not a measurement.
{"formula": "CrCo2", "space_group": "Cmcm", "property": "electric field gradients and quadrupole couplings", "method": {"name": "r²SCAN", "program": "dft", "known_error": "In our tests on 74 crystals, none a known magnet or with a U, 83 quadrupole couplings lay typically 10% from the measured ones, but small ones can be far off, and in four salts with nearly degenerate d orbitals Fe's Mössbauer splittings were mostly 1.6 to 3 times too large."}, "notes": ["The gradients are for atoms at rest. Vzz is the tensor's principal value of largest size. A coupling is the size of eQVzz/h, for the isotope's tabulated quadrupole moment Q (Stone, IAEA, INDC(NDS)-0833, 2021). A site's number counts its element's sites in the structure's order.", "The gradients are those of the magnetic state, whose order, uneven filling of the orbitals or slight distortion can give a site a gradient or an asymmetry that the structure's symmetry forbids. Where it makes a site's atoms differ, the largest is given. An NQR line leaves out the hyperfine field of that order, which would split it.", "The remaining notes are on the crystal's structure and ground state.", "r²SCAN puts the magnetic metals Cr, Fe and Co too low in energy beside many of their compounds, so one that has been made can seem unstable, most of all where that element is among its competing phases.", "r²SCAN can give a metal moments that are too large, or that the real one lacks, and can choose the wrong order."], "caution": "Some of these results are doubtful; see the notes after them.", "structure": {"cell": {"a": 2.562, "b": 12.79, "c": 4.053}, "sites": [["Cr", "4c", 0, 0.1065, 0.25], ["Co", "4c", 0, 0.4419, 0.25], ["Co", "4c", 0, 0.7755, 0.25]], "relaxed_in": "r²SCAN", "starting_structure": "a calculated one from the Alexandria database"}, "values": {"sites": {"Cr": {"Vzz_1e21_V_per_m2": -1.18, "asymmetry": 0.71, "isotope": "53Cr", "quadrupole_coupling_size_MHz": 4.28, "highest_NQR_line_MHz": 2.31}, "Co1": {"Vzz_1e21_V_per_m2": 2.93, "asymmetry": 0.54, "Vzz_axis": "along its bonds to Co and Cr", "isotope": "59Co", "quadrupole_coupling_size_MHz": 29.7, "highest_NQR_line_MHz": 6.18}, "Co2": {"Vzz_1e21_V_per_m2": -1.41, "asymmetry": 0.39, "Vzz_axis": "at 82° to its shortest bond (to Co)", "isotope": "59Co", "quadrupole_coupling_size_MHz": 14.3, "highest_NQR_line_MHz": 3.03}}}, "ground_state": {"method": "r²SCAN", "program": "dft", "energy_above_hull_meV_per_atom": 242, "magnetic_order": "antiferromagnetic"}, "notes_on_the_results": {"notes": ["By Löwdin's projections, Co1's d orbitals hold 7.80 electrons, and dxy + dx²−y² − (dxz + dyz)/2 − dz² is +0.06, with z along the axis of Vzz; Co2's d orbitals hold 7.77 electrons, and dxy + dx²−y² − (dxz + dyz)/2 − dz² is −0.07, with z along the axis of Vzz. These counts move charge from anions to cations, so they compare only between sites with like neighbours, and to about 0.03 electron. A positive imbalance makes Vzz more positive, but uneven p orbitals, which aren't counted, often outweigh it.", "At Cr, a coarser mesh of k-points may change the gradient by up to a quarter, or by 0.04 × 10²¹ V/m² where it is small.", "The remaining notes are on the crystal's structure and ground state.", "Learned potentials relaxed some other structures of this formula and put them higher, and DFT didn't calculate them, so one may still be lower.", "In its magnetic order, a distortion strains the crystal by up to 0.3% and shifts atoms by up to 0.07 Å, which is averaged out in the structure that is given."]}, "run_times": {"this_property": ["r²SCAN single point with electric field gradients, 2 runs (12 atoms, spin-polarised): 50 s (640 k-points) and 1.8 min (1,386 k-points) on 16 vCPUs (AMD EPYC).", "r²SCAN single point (12 atoms, 640 k-points, spin-polarised): 68 s on 16 vCPUs (AMD EPYC).", "Together these used 59 vCPU-minutes."]}}